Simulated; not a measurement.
{"formula": "SiO2", "space_group": "Pna2_1", "property": "electric field gradients and quadrupole couplings", "method": {"name": "r²SCAN", "program": "dft", "known_error": "In our tests on 74 crystals, 83 quadrupole couplings of various elements lay typically 10% from the measured ones, and within 25% four times in five, though small ones can be far off."}, "notes": ["The gradients are for atoms at rest. Vzz is the tensor's principal value of largest size. A coupling is the size of eQVzz/h, for the isotope's tabulated quadrupole moment Q (Stone, IAEA, INDC(NDS)-0833, 2021). A site's number counts its element's sites in the structure's order.", "The remaining notes are on the crystal's structure and ground state.", "A real form can lie above another if it is made at high pressure or temperature. DFT can also misrank two forms, as r²SCAN puts rutile above anatase, and hcp Co above bcc.", "The gap in r²SCAN is typically 20 to 30% too narrow, by our tests."], "caution": "The crystal's structure or ground state is in some doubt; see the notes after the results.", "structure": {"cell": {"a": 5.041, "b": 6.971, "c": 5.014}, "sites": [["Si", "4a", 0.0454, 0.1249, 0], ["O", "4a", 0.0159, 0.053, 0.3043], ["O", "4a", 0.1565, 0.6994, 0.4469]], "relaxed_in": "r²SCAN", "starting_structure": "a calculated one from the Alexandria database"}, "values": {"sites": {"Si": {"Vzz_1e21_V_per_m2": -0.27, "asymmetry": 0.17}, "O1": {"Vzz_1e21_V_per_m2": 9.2, "asymmetry": 0.15, "Vzz_axis": "at 17° to its shortest bond (to Si)", "isotope": "17O", "quadrupole_coupling_size_MHz": 5.69, "highest_NQR_line_MHz": 1.7}, "O2": {"Vzz_1e21_V_per_m2": 9.04, "asymmetry": 0.19, "Vzz_axis": "at 18° to its shortest bond (to Si)", "isotope": "17O", "quadrupole_coupling_size_MHz": 5.6, "highest_NQR_line_MHz": 1.67}}}, "ground_state": {"method": "r²SCAN", "program": "dft", "energy_above_hull_meV_per_atom": 6, "magnetic_order": "none"}, "notes_on_the_results": {"notes": ["By Löwdin's projections, O1's p orbital along the axis of Vzz holds 1.59 electrons, and the two across it 1.82 each on average; O2's p orbital along the axis of Vzz holds 1.59 electrons, and the two across it 1.82 each on average. These counts move charge from anions to cations, so they compare only between sites with like neighbours, and to about 0.03 electron. In our tests such counts followed large changes of a gradient, but not always those of about 10%.", "The remaining notes are on the crystal's structure and ground state.", "The crystal lies 6 meV per atom above another structure of this formula, a measured one (COD 9005017) in space group P3_221."]}, "run_times": {"this_property": ["r²SCAN single point with electric field gradients (12 atoms, 216 k-points): 17 s on 4 vCPUs (Intel Xeon).", "r²SCAN single point (12 atoms, 216 k-points): 25 s on 4 vCPUs (Intel Xeon).", "Together these used 2.8 vCPU-minutes."]}}